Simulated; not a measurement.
{"formula": "CuInSe2", "space_group": "I-42d", "property": "dilute substitutional solute", "of": {"solute": "Te"}, "method": {"name": "r²SCAN supercell, relaxed in a fixed cell and corrected for its strain", "program": "dft", "known_error": "In pure non-magnetic metals, plain r²SCAN missed 22 measured heats of solution by 0.13 eV on average and up to 0.5, 32 changes of volume by 0.6 Å³ and up to 3.8, with transition metals' the worst, and 18 bindings with a vacancy by 0.07 eV and up to 0.2, and all three heats at saturation were 0.3 to 0.7 eV too high; no compound was checked."}, "notes": ["One atom of Te took the place of one of Se or In or Cu in a supercell of 48 atoms that repeats every 10.9 Å, and the atoms were relaxed in the fixed cell. Each of three unlike sites was calculated.", "No site between the atoms was calculated. Each relaxation kept its starting symmetry, so a lower form with less would have been missed. Zero-point motion and the entropy of vibrations are left out.", "The remaining notes are on the crystal's structure and ground state.", "r²SCAN puts Cu's and Ag's filled d levels too high, so such a compound's gap is typically 0.6 to 1.1 eV too narrow, and can close."], "caution": "Some of these results are doubtful; see the notes after them.", "structure": {"cell": {"a": 5.803, "c": 11.67}, "sites": [["Cu", "4a", 0, 0, 0], ["In", "4b", 0, 0, 0.5], ["Se", "8d", 0.2205, 0.25, 0.125]], "relaxed_in": "r²SCAN", "starting_structure": "a measured one from the Crystallography Open Database"}, "values": {"replaces": "Se", "heat_of_solution_from_its_element_eV": -0.36, "chemical_potential_of_the_replaced_atom_for_that_heat_from_its_element_eV": -0.87, "heat_of_solution_at_saturation_eV": 0.13, "change_of_volume_Å3_per_solute_atom": 10.4}, "ground_state": {"method": "r²SCAN", "program": "dft", "energy_above_hull_meV_per_atom": 0, "magnetic_order": "none"}, "notes_on_the_results": {"notes": ["Its heat of solution on Se is −0.36 eV, counted from trigonal Te (space group P3_121), so dissolving it gives off heat. That is for the growth of the host that favours the solute most, with a chemical potential, counted from the element at 0 K, of −0.87 eV for Se, in equilibrium with elemental Cu and solid InSe from the Materials Project. It would be 1.28 eV on In and 1.96 eV on Cu, in the growth that favours each. At saturation the heat on Se is 0.13 eV, with chemical potentials, counted from the elements at 0 K, of −0.49 eV for Te and −0.87 eV for Se, in equilibrium with solid CuInTe₂ from the Materials Project. The higher that is, the less dissolves.", "Relaxing moves the nearest atoms: 2 Cu by 0.15 Å outwards on average; 2 In by 0.12 Å outwards on average. By the cell's stress and the host's bulk modulus, each atom of Te would swell the crystal by 10.4 Å³, or 42% of a mean atom's volume. For the fixed cell's strain, 0.01 eV has been taken off its energy there. No moment was put on the solute.", "Only the neutral solute was calculated. The host's bands only touch or overlap slightly, so the real crystal may have a gap, and a charged solute may then cost less."]}, "run_times": {"this_property": ["Choice of a supercell: 2 s on 16 vCPUs (Intel Xeon).", "r²SCAN single point, 8 runs: from 33 s (8 atoms, 840 k-points) to 9.8 min (48 atoms, 140 k-points, spin-polarised) on 16 vCPUs (AMD EPYC), summing to 21 min.", "r²SCAN single point (48 atoms, 140 k-points, spin-polarised): 6.0 min on 32 vCPUs (AMD EPYC).", "r²SCAN relaxation in a fixed cell, 8 runs (48 atoms, 18 k-points): from 61 s (5 steps) to 3.5 min (spin-polarised, 5 steps) on 16 vCPUs (AMD EPYC), summing to 18 min.", "Together these used 14 vCPU-hours.", "Its runs, timed or not, include those on the perfect crystal, but not any shared ones behind its elements' energies and its competing phases."]}}